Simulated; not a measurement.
{"formula": "V2Mo3", "space_group": "R-3m", "property": "plasma frequency and Fermi velocity", "method": {"name": "r²SCAN", "program": "The DFT code and BoltzTraP2 26.3.1", "known_error": "In our tests on 28 metals, its plasma frequencies missed the measured ones by 13% in the median and were mostly too high, most of all in the magnets Fe and FeSn, at 1.7 and 2.6 times the measured."}, "notes": ["BoltzTraP2 interpolated the bands from 280 irreducible k-points. The sums over the Fermi surface are at 300 K, without spin–orbit coupling. The plasma frequency is Drude's, unscreened. All electrons are taken to have one mean free path λ, which isn't calculated. Correlations that make electrons heavier are left out."], "structure": {"cell": {"a": 4.337, "c": 13.447}, "sites": [["V", "6c", 0, 0, 0.3978], ["Mo", "3a", 0, 0, 0], ["Mo", "6c", 0, 0, 0.1994]], "relaxed_in": "r²SCAN", "starting_structure": "a calculated one from the Alexandria database"}, "values": {"plasma_frequency_eV": 5.9, "rms_fermi_velocity_1e5_m_per_s": 5.78, "resistivity_times_mean_free_path_1e-16_ohm_m2": 8.97, "lowest_plasma_frequency_eV": 5.12, "highest_plasma_frequency_eV": 6.25, "resistivity_times_mean_free_path_along_best_axis_1e-16_ohm_m2": 8.24, "resistivity_times_mean_free_path_along_worst_axis_1e-16_ohm_m2": 10.9}, "ground_state": {"method": "r²SCAN", "program": "dft", "energy_above_hull_meV_per_atom": 0, "magnetic_order": "none"}, "notes_on_the_results": {"notes": ["The plasma frequency is 6.25 eV in the ab plane and 5.12 along c, with a root mean square of 5.90.", "The resistivity times λ is 8.24 × 10⁻¹⁶ Ω m² in the ab plane and 10.9 along c, with a harmonic mean of 8.97."]}, "run_times": {"this_property": ["r²SCAN single point with band energies, 3 runs (5 atoms, 675 k-points): from 10 s (bands at 146 k-points) to 15 s (bands at 320 k-points) on 4 vCPUs (AMD EPYC), summing to 36 s.", "BoltzTraP2, band interpolation and Boltzmann transport, 2 runs (5 atoms, 5 bands): 9 s (280 irreducible k-points) and 10 s (146 irreducible k-points) on 4 vCPUs (AMD EPYC).", "Together these used 3.7 vCPU-minutes."]}}